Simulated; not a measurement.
{"formula": "CoMn2FeN4", "space_group": "I-4", "property": "magnetic ground state among collinear orders", "method": {"name": "r²SCAN", "program": "dft", "known_error": "On metals of V to Ni other than oxides and halides in our tests, it told rightly whether a magnet has a net moment or is an antiferromagnet in 82 of 96, made strong magnets' net moments 14% too large on average, and gave moments to 13 of 22 that have no magnetic order. Its competing phases and elements may have used any of our builds. Put on one zero, their energies agreed within 0.13 meV per atom in nine of ten, but about one magnetic run in fifty ended in another state."}, "notes": ["The moments are spins alone, and a site's is that within a sphere whose radius is about 0.4 of its atom's shortest bond.", "A label such as Mn1 counts that element's sites, in the structure's order.", "r²SCAN can give a metal moments that are too large, or that the real one lacks, and can choose the wrong order."], "caution": "Some of these results are doubtful; see the notes after them.", "values": {"magnetic_order": "ferrimagnetic", "kind_of_order_is_decided_in_this_method": true, "net_moment_μB_per_formula_unit": 1.0, "magnetisation_T": 0.14, "site_moments_μB": {"Co": 2.13, "Mn1": -2.37, "Mn2": -2.32, "Fe": 3.12, "N": 0.18}, "spin_polarisation_at_fermi_level_percent": -100, "whole_band_gap_of_the_insulating_spin_eV": 0.33, "list_of_orders": [{"order": "the ground state's order (spins opposed in all of the Co–Mn1 pairs at 3.10 Å, all of the Co–Mn2 pairs at 3.10 Å, none of the Co–Fe pairs at 3.10 Å and all of the Fe–Mn2 pairs at 4.38 Å)", "energy_meV_per_magnetic_atom": 0}, {"order": "spins opposed in all of the Co–Mn1 pairs at 3.10 Å, half of the Co–Mn2 pairs at 3.10 Å, half of the Co–Fe pairs at 3.10 Å and none of the Fe–Mn2 pairs at 4.38 Å", "energy_meV_per_magnetic_atom": 85}, {"order": "spins opposed in half of the Co–Mn1 pairs at 3.10 Å, 3/4 of the Co–Mn2 pairs at 3.10 Å, 3/4 of the Co–Fe pairs at 3.10 Å and half of the Fe–Mn2 pairs at 4.38 Å", "energy_meV_per_magnetic_atom": 105}, {"order": "Co and Mn opposed to Fe (spins opposed in none of the Co–Mn1 pairs at 3.10 Å, none of the Co–Mn2 pairs at 3.10 Å, all of the Co–Fe pairs at 3.10 Å and all of the Fe–Mn2 pairs at 4.38 Å)", "energy_meV_per_magnetic_atom": 118}, {"order": "Co opposed to Mn and Fe (spins opposed in all of the Co–Mn1 pairs at 3.10 Å, all of the Co–Mn2 pairs at 3.10 Å, all of the Co–Fe pairs at 3.10 Å and none of the Fe–Mn2 pairs at 4.38 Å)", "energy_meV_per_magnetic_atom": 185}]}, "structure": {"cell": {"a": 4.382, "c": 8.764}, "sites": [["Co", "2a", 0, 0, 0], ["Mn", "2b", 0, 0, 0.5], ["Mn", "2c", 0, 0.5, 0.25], ["Fe", "2d", 0, 0.5, 0.75], ["N", "8g", 0.2344, 0.2518, 0.3753]], "relaxed_in": "r²SCAN", "starting_structure": "a calculated one from the Open Quantum Materials Database"}, "ground_state": {"method": "r²SCAN", "program": "dft", "energy_above_hull_meV_per_atom": 76}, "notes_on_the_results": {"notes": ["By their coarse meshes of k-points, the list's energies can be several meV off.", "The polarisation is averaged over about 0.1 eV, and is negative since it favours the minority spin.", "Spins are opposed in all of the Co–Mn1 pairs at 3.10 Å and in all of the Co–Mn2 pairs at 3.10 Å.", "This is the lowest state found from 31 collinear starts. The list's distances and energies, per Co or Mn or Fe atom, are from rougher runs with fewer k-points, on the structure relaxed from parallel spins. Some spins of a parallel start turned over by themselves, so there is no relaxed parallel state to compare with. The list leaves out further states, from +151 up.", "It is a half-metal, with its gap in the majority spin."]}}